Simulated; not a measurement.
{"formula": "SrCaSe2", "space_group": "P4/nmm", "property": "effective masses", "method": {"name": "r²SCAN+rVV10 without spin–orbit coupling or phonons, as the bare bands' conductivity masses, averaged over each edge's carriers at 300 K", "program": "The DFT code and BoltzTraP2 26.3.1", "known_error": "In our tests against HSE06 with spin–orbit coupling, r²SCAN's mean masses were 8% off for the electrons of 12 semiconductors and 13% off for the holes of nine, which were mostly too light."}, "notes": ["A carrier's mass is the harmonic mean over directions.", "The distance to the next band is the least at one k-point, among the states within 0.1 eV of the edge.", "Spin–orbit coupling splits a degenerate valence top, and can make the holes' density-of-states mass lighter.", "The remaining notes are on the crystal's structure and ground state.", "The gap in r²SCAN+rVV10 is typically 20 to 30% too narrow, by our tests."], "caution": "The crystal's structure or ground state is in some doubt; see the notes after the results.", "structure": {"origin_choice": 2, "cell": {"a": 4.31, "c": 12.135}, "sites": [["Sr", "2c", 0.25, 0.25, 0.1284], ["Ca", "2c", 0.25, 0.25, 0.6216], ["Se", "2c", 0.25, 0.25, 0.3809], ["Se", "2c", 0.25, 0.25, 0.8688]], "relaxed_in": "r²SCAN+rVV10", "starting_structure": "a calculated one from the Open Quantum Materials Database"}, "values": {"electron_mass_mₑ": 0.4, "electron_masses_by_direction_mₑ": {"in the ab plane": 0.38, "along c": 0.44}, "electron_density_of_states_mass_mₑ": 0.87, "effective_density_of_conduction_states_at_300_K_per_cm3": 2e+19, "conduction_bottom_at": "Γ", "distance_to_the_next_conduction_band_eV": 0.0, "hole_mass_mₑ": 0.8, "hole_masses_by_direction_mₑ": {"in the ab plane": 0.76, "along c": 0.92}, "hole_density_of_states_mass_mₑ": 1.4, "effective_density_of_valence_states_at_300_K_per_cm3": 4.4e+19, "valence_top_at": "Γ", "distance_to_the_next_valence_band_eV": 0.0}, "ground_state": {"method": "r²SCAN+rVV10", "program": "dft", "energy_above_hull_meV_per_atom": 20, "magnetic_order": "none"}, "notes_on_the_results": {"notes": ["Two bands meet at the valence top, to within 5 meV.", "The remaining notes are on the crystal's structure and ground state.", "Another structure of this formula, one from Alexandria in space group R-3m, lies 10 meV per atom below the crystal."]}, "run_times": {"this_property": ["r²SCAN+rVV10 single point with band energies (8 atoms, 50 k-points, bands at 40 k-points): 11 s on 4 vCPUs (AMD EPYC).", "r²SCAN+rVV10 single point with band energies, 5 runs (8 atoms, 50 k-points): from 8 s (bands at 232 k-points) to 20 s (bands at 320 k-points) on 16 vCPUs (AMD EPYC), summing to 66 s.", "BoltzTraP2, band interpolation and Boltzmann transport (8 atoms, 7 bands, 595 irreducible k-points): 19 s on 4 vCPUs (AMD EPYC).", "Together these used 20 vCPU-minutes."]}}